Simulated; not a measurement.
{"formula": "Rb2PaSb2S6", "space_group": "C2/m", "property": "band gap", "method": {"name": "HSE06, without phonons or spin–orbit coupling", "program": "dft", "known_error": "We have no test on such magnets, and in our tests on four magnetic dioxides of actinides HSE06 missed the measured gap by 0.3 eV on average."}, "notes": ["The least direct gap is taken within one spin.", "Spin–orbit coupling, which is left out, splits a partly filled f shell, and may change this gap markedly.", "Coordinates of k are in the reciprocal axes of the conventional cell.", "The remaining notes are on the crystal's structure and ground state.", "Few compounds of Pa have been made, so a missing competing phase is likelier than usual.", "A partly filled 5f shell has several states in r²SCAN, and a calculation can end in one that is up to 0.1 eV per atom above the lowest, with another gap and another ranking of the magnetic orders.", "r²SCAN puts the filled 5f levels of protactinium too high and the empty ones too low, so the real gap may be much wider than r²SCAN's.", "r²SCAN+rVV10 can choose the wrong magnetic order, or give one to a crystal that really has none."], "caution": "The crystal's structure or ground state is in some doubt; see the notes after the results.", "values": {"band_gap_eV": 1.99, "gap_type": "between opposite spins", "valence_top_at": "zone-boundary point k = (0, 1, 0)", "conduction_bottom_at": "Γ", "least_direct_gap_eV": 2.07, "least_direct_gap_at": "Γ", "band_gap_with_spin_orbit_eV": null}, "structure": {"cell": {"a": 6.98, "b": 12.123, "c": 8.098, "beta": 107.2}, "sites": [["Rb", "4g", 0, 0.1688, 0], ["Pa", "2c", 0, 0, 0.5], ["Sb", "4h", 0, 0.3322, 0.5], ["S", "4i", 0.2635, 0, 0.3085], ["S", "8j", 0.2297, 0.1667, 0.6906]], "relaxed_in": "r²SCAN+rVV10", "starting_structure": "a calculated one from the Alexandria database"}, "ground_state": {"method": "r²SCAN+rVV10", "program": "dft", "energy_above_hull_meV_per_atom": 84, "band_gap_eV": 0.71, "band_gap_with_spin_orbit_eV": 0.49, "magnetic_order": "ferromagnetic", "kind_of_order_is_decided_in_this_method": false}, "notes_on_the_results": {"notes": ["The valence top is in the majority spin, and the conduction bottom in the other.", "HSE06 with spin–orbit coupling isn't set up here for magnets. The change that the coupling makes in r²SCAN+rVV10 would leave a gap of 1.77 eV, but what it does to this partly filled shell there needn't hold in HSE06.", "The remaining notes are on the crystal's structure and ground state.", "The ground state's moments on protactinium are the spins alone, without the orbital moments that spin–orbit coupling brings. The real moments on protactinium, and their order, may be quite different, or they may vanish.", "The magnetic order is undecided, since the lowest states are too close to rank with confidence."]}, "run_times": {"this_property": ["HSE06 single point with band energies, 2 runs (11 atoms, 3×3×3 k-mesh, bands at 8 k-points, spin-polarised): 6.8 to 7.1 min each on 16 vCPUs (Intel Xeon).", "PBEsol+U single point, 2 runs (11 atoms, 12 k-points, spin-polarised): 14 to 19 s each on 4 vCPUs (Intel Xeon).", "PBEsol+U search for the lowest filling of the orbitals (11 atoms, 12 k-points, spin-polarised, light settings): 14 s on 4 vCPUs (Intel Xeon).", "Together these used 3.8 vCPU-hours."]}}